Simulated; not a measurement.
{"formula": "SiC", "space_group": "F-43m", "property": "sound speeds, the Debye temperature, and rough estimates of the thermal conductivity", "method": {"name": "Christoffel's equation for sound, starting from the crystal as relaxed in BEEF-vdW", "program": "VASP 6.6.1", "run_in": "BEEF-vdW", "by_quantity": ["Debye temperature, longitudinal speed of sound, transverse speed of sound: BEEF-vdW, from the elastic constants"], "in_general": "The elastic constants, from strained cells in the ground state's own method, give the speeds and the Debye temperature. Cahill's model gives the conductivity of a glass, and Slack's formula a rough one for the crystal, with no scattering calculated and the anharmonicity guessed from Poisson's ratio. In our test on 51 measured crystals, with r²SCAN's elastic constants, Slack's was typically off by a factor of 2.6, either way. The ground state's own program gives the stresses. Our own scripts fit the elastic constants to them, and apply the published formulas."}, "values": {"longitudinal_sound_speed_of_a_polycrystal_in_km/s": 12.1, "shear_sound_speed_of_a_polycrystal_in_km/s": 7.74, "Debye_mean_of_the_sound_speeds_in_km/s": 8.43, "highest_sound_speed_in_any_direction_in_km/s": 12.99, "lowest_sound_speed_in_any_direction_in_km/s": 6.44, "acoustic_impedance_of_a_polycrystal_in_MRayl": 38.6, "Debye_temperature_from_the_elastic_constants_in_K": 1148, "least_lattice_thermal_conductivity_at_300_K_by_Cahill's_model_in_W/(m_K)": 1.71, "lattice_thermal_conductivity_at_300_K_by_Slack's_formula_in_W/(m_K)": 372.2}, "structure": {"cell": {"a": 4.372}, "sites": [["Si", "4a", 0, 0, 0], ["C", "4c", 0.25, 0.25, 0.25]], "relaxed_in": "BEEF-vdW", "starting_structure": "a measured one from the Crystallography Open Database"}, "notes_on_the_results": {"notes": ["Sound, from the elastic constants by VASP's BEEF-vdW: in a polycrystal 12.10 km/s lengthwise and 7.74 in shear, from a bulk modulus of 212 GPa, a shear modulus of 191 GPa and a density of 3.19 g/cm³. Its acoustic impedance is 38.6 MRayl.", "The three waves' speeds in km/s are 11.03, 8.76 and 8.76 along a. Over all directions they range from 6.44 to 12.99.", "Debye temperature: 1148 K, from a mean speed of 8.43 km/s, which is over the single crystal's directions and weights the slowest waves most.", "Cahill's model gives 1.71 W/(m K) at 300 K for the conductivity that its lattice would have as a glass, which is roughly the least that it could have.", "Slack's formula gives 370 W/(m K) at 300 K, for 2 atoms in the primitive cell and a Grüneisen parameter of 1.12, which is only guessed from Poisson's ratio, 0.15. No scattering of phonons was calculated."]}, "run_times": {"this_calculation": ["The learned potential PET-OMat, finite-difference Hessian to precondition DFT's relaxation, 2 runs (2 atoms): 12 s each on 4 vCPUs (AMD EPYC).", "VASP, BEEF-vdW relaxation in a fixed cell for the elastic constants, 2 runs (2 atoms, 10×10×10 k-mesh, 2 steps): 19 to 23 s each on 16 vCPUs (AMD EPYC).", "Together these used 13 vCPU-minutes."]}}